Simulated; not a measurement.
{"formula": "SrMnIrAs2", "space_group": "I-4m2", "property": "Mössbauer parameters", "of": {"nucleus": "193Ir"}, "method": {"name": "r²SCAN", "program": "dft", "known_error": "These runs use the DFT code's usual PAW data, as the ground state did."}, "notes": ["The hyperfine field rests on the calculated magnetic order, leaves out its orbital and dipolar parts, which can be as large, and isn't given as a value. It has hardly been tested at this nucleus, and may be several times off.", "Spin–orbit coupling is left out, which can move the gradients at and beside Ir. In our tests it moved some heavy elements' by next to nothing, and Bi's in Bi₂Se₃ by over half.", "The gradients are those of the magnetic state, whose order, uneven filling of the orbitals or slight distortion can give a site a gradient or an asymmetry that the structure's symmetry forbids.", "The remaining notes are on the crystal's structure and ground state.", "r²SCAN can give a metal moments that are too large, or that the real one lacks, and can choose the wrong order."], "caution": "The crystal's structure or ground state is in some doubt; see the notes after the results.", "values": {"sites": {"Ir": {"isomer_shift_mm_per_s": -0.61, "quadrupole_splitting_mm_per_s": 1.37, "Vzz_1e21_V_per_m2": 8.87, "asymmetry": 0.01, "Vzz_axis": "along c", "contact_hyperfine_field_T": null}}}, "structure": {"cell": {"a": 4.012, "c": 12.526}, "sites": [["Sr", "2a", 0, 0, 0], ["Mn", "2c", 0, 0.5, 0.25], ["Ir", "2d", 0, 0.5, 0.75], ["As", "4e", 0, 0, 0.368]], "relaxed_in": "r²SCAN", "starting_structure": "a calculated one from the Open Quantum Materials Database"}, "ground_state": {"method": "r²SCAN", "program": "dft", "energy_above_hull_meV_per_atom": 98, "magnetic_order": "antiferromagnetic"}, "notes_on_the_results": {"notes": ["The parameters are for atoms at rest. Velocities are for the γ ray of 73 keV. The splitting has the sign of eQVzz, for the ground level's tabulated quadrupole moment Q of +751 mb (Stone, IAEA, INDC(NDS)-0833, 2021).", "At Ir the calculation gives a contact hyperfine field of size 4.5 T.", "By Löwdin's projections in the DFT code, Ir's d orbitals hold 8.13 electrons, and dxy + dx²−y² − (dxz + dyz)/2 − dz² is +0.04, with z along the axis of Vzz. These counts move charge from anions to cations, so they compare only between sites with like neighbours, and to about 0.03 electron. A positive imbalance makes Vzz more positive, but uneven p orbitals, which aren't counted, often outweigh it.", "The isomer shift is against Ir metal, from the density at the nucleus by a straight line that is fitted to the measured shifts of 7 sites. So few sites make the known error itself unsure, and five of them are complex ions, which we calculated in salts of our own choice.", "The remaining notes are on the crystal's structure and ground state.", "In its magnetic order, a distortion shifts atoms by up to 0.02 Å, which is averaged out in the structure that is given."]}, "run_times": {"this_property": ["r²SCAN single point with electric field gradients (10 atoms, 1,920 k-points, spin-polarised): 6.3 min on 16 vCPUs (Intel Xeon).", "r²SCAN single point with electric field gradients on a coarser k-mesh as a check (10 atoms, 972 k-points, spin-polarised): 69 s on 16 vCPUs (Intel Xeon).", "r²SCAN single point (10 atoms, 480 k-points, spin-polarised): 26 s on 16 vCPUs (AMD EPYC).", "Together these used 2.1 vCPU-hours."]}}